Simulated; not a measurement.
{"series": "Guests making the same hops into vacancies of amorphous Mo₂C, in which only the guest changes", "guest": "Ag", "host": "amorphous Mo₂C", "what": "One Ag atom on a site of Mo, hopping into a vacancy of that site's element beside it. A real glass needn't diffuse by vacancies, which can close up, above all when it's warm.", "method": "Plane-wave PAW DFT in our DFT code, in neutral cells at the host's own lattice, with a Gaussian smearing of 0.1 eV and no vibrational terms. r²SCAN relaxed the atoms to about 0.025 eV/Å, and ran climbing-image elastic bands to 0.06, at the one k-point (¼, ¼, ¼) and without the program's default test that a top has only one unstable direction. Its energies are single points with a search for lower electronic states, on a shifted 2×2×2 mesh, with a smooth cutoff centred on 510 eV, and are extrapolated to no smearing. PBEsol and RPBE have the same structures, scaled to the host's volume in that functional, with no relaxation or search of their own, so a very low barrier can come out negative. They start from r²SCAN's state, or for a foreign guest from V to Ni afresh, with a moment on it.", "search": "The learned potential PET-MAD-S 1.6 tried 24 random vacancies, each with up to three of its nearest like atoms. 24 stayed open at both ends of a hop with a barrier, and each took its easiest such hop. r²SCAN ran 12 of them for the host's own atom, and these are among those that it confirmed. So they aren't a fair sample of all its sites, and probably favour that atom over a guest. A guest starts from that atom's band. The potential also relaxed three bowed paths for it, and r²SCAN ran the lowest that went another way, if that was about as low. Other neighbours' hops, and the vacancy's way back round the guest, weren't tried.", "definitions": "The substitution energy is that of exchanging a host atom for the guest, with both elements as reservoirs. It and the binding count from any lower state to which the host relaxed once its atom was put back (host_settled_by_eV). A vacancy's formation energy is against its own element too. The binding is positive where the guest makes the vacancy cheaper to form. The barrier is the path's top over its start. The activation over the host's own atom is the guest's barrier, less that atom's on the same hop and less the binding. An element's reference is its crystal, relaxed in each functional: face-centred cubic Ag; body-centred cubic Mo. A rate is (kT/h) exp(−barrier/kT), with that prefactor assumed, for a guest that is already at the start. It ignores the hop back, and so is no rate of diffusion. Neighbours lie within 0.45 Å of the sum of the two covalent radii. Charges and volumes are Bader's, and are null where the program warned of unstable basins at or beside the guest, and for Be, whose charges proved erratic. Moments are Hirshfeld's, and in a host that is otherwise no magnet a small one on the cell alone may be an artefact. atoms_near lists those within 3.6 Å of the guest, by their x, y and z from it in Å. band is at the one k-point, and gives each image's distance of the guest from its start in Å, and its energy in eV. Of the other bands, an unfinished one was usually stopped as too high, so its top is no saddle, and one to no well ends under 0.05 eV below its top. band's_warnings are the program's own codes. estimated_change_at_a_relaxed_volume_eV comes from the pressures and the bulk modulus, and isn't included in any value.", "lab_check": "This sort of host hasn't been checked. In metallic glasses, changes between guests in the main method's mean activation over the host's own atom missed those in measured activation energies of diffusion by 105% of their size.", "known_errors": "Sites differ, and one guest's barriers in one host scatter by a median 60% of their mean. A missed path leaves a barrier too high. Twice as many bowed paths from another seed moved 48 barriers by a mean of 0.000 eV (0.0% of their mean size). Going from the one k-point to the mesh moved 1309 barriers of voids and vacancies by a mean of 0.05 eV (5% of their mean size), and a 3×3×3 mesh then moved 16 voids' barriers by a mean of 0.02 eV (1% of their mean size). VASP's r²SCAN, on the same structures, differed from 23 barriers by a mean of 0.005 eV (0.5% of their mean size). The test of a top's order left 13 voids' barriers unchanged, 12 of them in metallic glasses. Three more, in trial cells of nitrides, gave no comparison, as the repeat found a lower start. No larger cell was tried.", "the_host": {"cells": "3 periodic cells with no surface, chosen from four or five for a low energy and no strong Bragg peak, though so small a cell can be partly ordered or demixed. Learned potentials quenched them from the melt (NEP89, under 1 GPa, at about 40 and 200 K/ps). The learned PET-MAD-S 1.6 annealed each briefly and kept whichever of 470 or more local disturbances, swaps of unlike atoms among them, lowered it, and r²SCAN relaxed it to about zero stress. Such a glass can still settle further, and a deposited film can be more porous, less pure or crystalline.", "atoms_in_a_cell": {"C": 36, "Mo": 72}, "in_r²SCAN_without_spin": {"density_g_cm3": 9.02, "one_cell's_rough_bulk_modulus_GPa": 280, "states_at_the_Fermi_level_per_eV_and_atom": 0.53, "mean_Bader_charges_e": {"C": -1.48, "Mo": 0.74}}}, "over_the_hops": {"on_Mo_sites": {"substitution_energy_eV": {"count": 4, "mean": {"r²SCAN": 1.95, "PBEsol": 1.88, "RPBE": 1.94}, "r²SCAN's_range": [1.21], "r²SCAN's_standard_error": 0.39, "methods'_agreement_beyond_0.05_eV": {"on_each_member's_sign": {"agree": 4, "disagree": 0}, "on_each_pair's_order": {"agree": 6, "disagree": 0}}}, "binding_to_the_vacancy_eV": {"count": 3, "mean": {"r²SCAN": 0.42, "PBEsol": 0.4, "RPBE": 0.42}, "r²SCAN's_range": [0.12, 0.7], "r²SCAN's_standard_error": 0.17, "methods'_agreement_beyond_0.05_eV": {"on_each_member's_sign": {"agree": 3, "disagree": 0}, "on_each_pair's_order": {"agree": 3, "disagree": 0}}}, "barrier_eV": {"count": 2, "mean": {"r²SCAN": 0.18, "PBEsol": 0.15, "RPBE": 0.13}, "r²SCAN's_range": [0.11, 0.25], "r²SCAN's_standard_error": 0.07, "methods'_agreement_beyond_0.05_eV": {"on_each_member's_sign": {"agree": 2, "disagree": 0}, "on_each_pair's_order": {"agree": 1, "disagree": 0}}}, "activation_over_the_host's_own_atom_eV": {"count": 2, "mean": {"r²SCAN": -1.03, "PBEsol": -0.94, "RPBE": -1.0}, "r²SCAN's_range": [-1.44, -0.62], "r²SCAN's_standard_error": 0.41, "methods'_agreement_beyond_0.05_eV": {"on_each_member's_sign": {"agree": 2, "disagree": 0}, "on_each_pair's_order": {"agree": 1, "disagree": 0}}}}}, "hops": [{"hop": 1, "cell": 1, "between_sites_of": "Mo", "no_barrier": "From both sites the guest relaxed to within 1 Å of one place, so it makes no hop between them.", "substitution_energy_eV": {"r²SCAN": 1.55, "PBEsol": 1.39, "RPBE": 1.53}, "binding_to_the_vacancy_eV": {"r²SCAN": 0.44, "PBEsol": 0.41, "RPBE": 0.41}, "barrier_of_the_host's_own_atom_eV": {"r²SCAN": 0.32, "PBEsol": 0.25, "RPBE": 0.34}, "vacancy's_formation_energy_with_no_guest_eV": {"r²SCAN": 1.56, "PBEsol": 1.97, "RPBE": 1.5}, "in_r²SCAN": {"with_no_vacancy": {"distance_from_the_site_Å": 0.3, "neighbours": {"C": {"count": 1, "shortest_Å": 2.42, "mean_Å": 2.42}, "Mo": {"count": 10, "shortest_Å": 2.63, "mean_Å": 2.85}}, "charge_e": -0.51, "volume_Å³": 16.5, "moment_μB": 0.0}, "at_the_start": {"neighbours": {"C": {"count": 1, "shortest_Å": 2.2, "mean_Å": 2.2}, "Mo": {"count": 8, "shortest_Å": 2.72, "mean_Å": 2.86}}, "charge_e": -0.25, "volume_Å³": 17.9, "moment_μB": 0.0, "atoms_near": "C 0.99 0.87 1.76; Mo 0.07 1.71 -2.12; C -2.22 -1.54 -0.46; Mo -1.52 -0.65 -2.22; Mo 0.61 -1.34 2.38; Mo 2.16 -1.78 -0.12; Mo 2.01 2.04 -0.07; Mo -0.65 -2.79 0.19; Mo -2.38 -0.84 1.64; Mo 1.88 -0.38 -2.35; C -1.44 2.68 -0.99; Mo 2.88 0.16 1.90"}}}, {"hop": 2, "cell": 1, "between_sites_of": "Mo", "no_barrier": "The guest hardly rests at its start, as its path rises by under 0.05 eV, on the band or in the single points.", "no_binding": "The pair falls from its start with hardly any barrier, so that is no resting place.", "barrier_of_the_host's_own_atom_eV": {"r²SCAN": 1.57, "PBEsol": 1.57, "RPBE": 1.57}, "vacancy's_formation_energy_with_no_guest_eV": {"r²SCAN": 2.3, "PBEsol": 2.8, "RPBE": 2.22}, "in_r²SCAN": {"with_no_vacancy": {"distance_from_the_site_Å": 0.1, "neighbours": {"C": {"count": 2, "shortest_Å": 2.25, "mean_Å": 2.28}, "Mo": {"count": 11, "shortest_Å": 2.75, "mean_Å": 2.95}}, "charge_e": -0.03, "volume_Å³": 14.7, "moment_μB": 0.0}, "at_the_start": {"neighbours": {"C": {"count": 3, "shortest_Å": 2.33, "mean_Å": 2.43}, "Mo": {"count": 8, "shortest_Å": 2.77, "mean_Å": 2.92}}, "charge_e": 0.08, "volume_Å³": 16.4, "moment_μB": 0.0, "atoms_near": "C -1.64 1.62 -0.40; C 1.64 -0.57 1.72; C -0.66 -1.35 -2.03; Mo 2.76 0.18 0.10; Mo -2.42 -0.33 -1.36; C -1.22 -0.37 2.50; Mo -1.37 1.76 1.75; Mo -0.97 -2.67 -0.37; Mo 1.23 2.41 1.00; Mo 1.53 -1.58 -2.04; Mo 1.63 -2.49 0.53; C 2.27 2.04 -0.74; Mo -2.94 -0.37 1.24; Mo 0.49 0.86 3.38"}}}, {"hop": 3, "cell": 2, "between_sites_of": "Mo", "barrier_eV": {"r²SCAN": 0.11, "PBEsol": 0.06, "RPBE": 0.06}, "end_over_start_eV": {"r²SCAN": -0.32, "PBEsol": -0.28, "RPBE": -0.27}, "substitution_energy_eV": {"r²SCAN": 1.21, "PBEsol": 1.13, "RPBE": 1.21}, "binding_to_the_vacancy_eV": {"r²SCAN": 0.7, "PBEsol": 0.67, "RPBE": 0.67}, "activation_over_the_host's_own_atom_eV": {"r²SCAN": -1.44, "PBEsol": -1.3, "RPBE": -1.4}, "barrier_of_the_host's_own_atom_eV": {"r²SCAN": 0.85, "PBEsol": 0.68, "RPBE": 0.78}, "vacancy's_formation_energy_with_no_guest_eV": {"r²SCAN": 2.46, "PBEsol": 2.88, "RPBE": 2.36}, "log10_of_the_hop's_rate_per_s": {"100 °C": {"r²SCAN": 11.4, "PBEsol": 12.1, "RPBE": 12.1, "spread": 0.7}, "400 °C": {"r²SCAN": 12.3, "PBEsol": 12.7, "RPBE": 12.7, "spread": 0.4}}, "in_r²SCAN": {"with_no_vacancy": {"distance_from_the_site_Å": 0.2, "neighbours": {"C": {"count": 1, "shortest_Å": 2.31, "mean_Å": 2.31}, "Mo": {"count": 10, "shortest_Å": 2.64, "mean_Å": 2.87}}, "charge_e": -0.32, "volume_Å³": 16.3, "moment_μB": 0.0}, "at_the_start": {"neighbours": {"C": {"count": 1, "shortest_Å": 2.39, "mean_Å": 2.39}, "Mo": {"count": 9, "shortest_Å": 2.64, "mean_Å": 2.92}}, "charge_e": -0.22, "volume_Å³": 18.3, "moment_μB": 0.0, "atoms_near": "C 2.34 0.42 0.31; Mo -2.51 -0.01 0.81; C -0.23 0.18 2.75; Mo 2.16 -1.76 -0.06; Mo -1.79 0.49 -2.14; Mo 2.06 0.07 -2.00; Mo 0.11 2.60 -1.23; Mo 1.71 -0.47 2.28; Mo -0.95 -1.84 2.05; C 0.26 1.15 -2.70; Mo 1.77 2.20 1.50; C -2.94 -0.83 -0.96; Mo -0.79 2.26 2.30; C 0.24 3.45 0.81"}, "at_the_top": {"neighbours": {"Mo": {"count": 8, "shortest_Å": 2.65, "mean_Å": 2.93}}, "charge_e": -0.17, "volume_Å³": 18.4, "moment_μB": 0.0, "atoms_near": "Mo -2.35 0.55 1.11; C 2.44 0.93 0.56; Mo 2.35 -1.25 0.24; Mo -1.74 1.09 -1.88; Mo 2.16 0.59 -1.75; Mo -0.90 -1.35 2.37; C -2.81 -0.25 -0.68; C 0.34 1.67 -2.39; Mo 1.73 0.08 2.52; C -0.20 0.71 3.00; Mo 0.19 3.08 -0.91; Mo 0.31 -3.31 0.28; C -1.41 -0.65 -3.00; C -0.22 -2.97 -1.73"}, "moving_most_across_the_top": "the guest", "at_the_end": {"neighbours": {"C": {"count": 2, "shortest_Å": 2.44, "mean_Å": 2.46}, "Mo": {"count": 9, "shortest_Å": 2.76, "mean_Å": 3.01}}, "charge_e": -0.09, "volume_Å³": 17.6, "moment_μB": 0.0}, "jump_Å": 1.71, "neighbours_left_behind": 5, "other_atoms_that_moved_over_1_Å": [], "band": [[0.0, 0.0], [0.0, 0.01], [0.4, 0.08], [0.6, 0.1], [0.9, 0.05], [1.2, -0.11], [1.5, -0.26], [1.6, -0.32], [1.7, -0.35]], "moved_with_spin": false, "rise_in_the_cell's_pressure_from_start_to_top_GPa": -0.25, "estimated_change_at_a_relaxed_volume_eV": {"barrier": 0.0}}}, {"hop": 4, "cell": 3, "between_sites_of": "Mo", "barrier_eV": {"r²SCAN": 0.25, "PBEsol": 0.24, "RPBE": 0.19}, "end_over_start_eV": {"r²SCAN": -0.49, "PBEsol": -0.56, "RPBE": -0.48}, "substitution_energy_eV": {"r²SCAN": 2.01, "PBEsol": 1.94, "RPBE": 2.02}, "binding_to_the_vacancy_eV": {"r²SCAN": 0.12, "PBEsol": 0.12, "RPBE": 0.18}, "activation_over_the_host's_own_atom_eV": {"r²SCAN": -0.62, "PBEsol": -0.59, "RPBE": -0.59}, "barrier_of_the_host's_own_atom_eV": {"r²SCAN": 0.75, "PBEsol": 0.71, "RPBE": 0.61}, "vacancy's_formation_energy_with_no_guest_eV": {"r²SCAN": 1.33, "PBEsol": 1.71, "RPBE": 1.27}, "log10_of_the_hop's_rate_per_s": {"100 °C": {"r²SCAN": 9.5, "PBEsol": 9.7, "RPBE": 10.3, "spread": 0.8}, "400 °C": {"r²SCAN": 11.3, "PBEsol": 11.4, "RPBE": 11.7, "spread": 0.4}}, "in_r²SCAN": {"with_no_vacancy": {"distance_from_the_site_Å": 0.3, "neighbours": {"C": {"count": 2, "shortest_Å": 2.44, "mean_Å": 2.53}, "Mo": {"count": 10, "shortest_Å": 2.61, "mean_Å": 2.83}}, "charge_e": -0.39, "volume_Å³": 15.5, "moment_μB": 0.0}, "at_the_start": {"neighbours": {"C": {"count": 2, "shortest_Å": 2.37, "mean_Å": 2.4}, "Mo": {"count": 9, "shortest_Å": 2.64, "mean_Å": 2.87}}, "charge_e": -0.25, "volume_Å³": 16.3, "moment_μB": 0.0, "atoms_near": "C 1.17 2.06 0.14; C -0.93 0.44 2.21; Mo 1.45 -2.15 0.49; Mo -2.53 0.36 0.80; Mo -0.55 2.23 -1.41; Mo 2.70 0.46 -0.23; C 2.13 -1.15 -1.35; Mo -1.48 -0.18 -2.37; Mo -1.66 -2.37 -0.55; Mo -0.94 -1.59 2.32; Mo 0.58 -2.26 -2.14; Mo 1.51 0.35 -2.83; C -2.70 -1.71 1.20; Mo -0.91 2.50 2.24"}, "at_the_top": {"neighbours": {"C": {"count": 2, "shortest_Å": 2.11, "mean_Å": 2.12}, "Mo": {"count": 7, "shortest_Å": 2.69, "mean_Å": 2.88}}, "charge_e": -0.05, "volume_Å³": 17.3, "moment_μB": 0.0, "atoms_near": "C -1.48 0.01 1.51; C 0.94 1.72 -0.81; Mo 0.99 -2.48 -0.32; Mo 2.43 0.09 -1.19; Mo -2.85 -0.11 -0.07; Mo -1.33 -2.05 1.50; Mo -1.39 2.11 1.46; Mo -0.86 1.73 -2.19; C 1.68 -1.51 -2.16; Mo 2.20 2.21 0.81; Mo -0.50 0.22 3.45"}, "moving_most_across_the_top": "the guest", "at_the_end": {"neighbours": {"C": {"count": 2, "shortest_Å": 2.25, "mean_Å": 2.37}, "Mo": {"count": 9, "shortest_Å": 2.71, "mean_Å": 2.89}}, "charge_e": -0.16, "volume_Å³": 16.2, "moment_μB": 0.0}, "jump_Å": 2.46, "neighbours_left_behind": 6, "other_atoms_that_moved_over_1_Å": [], "band": [[0.0, 0.0], [0.4, 0.11], [1.0, 0.23], [1.3, 0.18], [1.8, -0.15], [2.2, -0.41], [2.5, -0.47]], "moved_with_spin": false, "rise_in_the_cell's_pressure_from_start_to_top_GPa": 0.23, "estimated_change_at_a_relaxed_volume_eV": {"barrier": 0.0}}}], "run_times": ["r²SCAN relaxations and elastic bands in our DFT code, for a hop into a vacancy, 4 runs (107 atoms): 26 to 34 s each on one H200.", "searches for lower electronic states, and single points in r²SCAN, PBEsol and RPBE, in our DFT code, 5 runs (107 to 108 atoms): 27 to 96 s each on one H200.", "a search for paths on the learned potential PET-MAD-S 1.6, 4 runs (107 atoms): 63 to 583 s each on 4 vCPUs (AMD EPYC).", "r²SCAN relaxations and elastic bands in our DFT code, for a hop into a vacancy, 4 runs (107 atoms): 15 to 46 s each on one H100.", "searches for lower electronic states, and single points in r²SCAN, PBEsol and RPBE, in our DFT code, 10 runs (107 to 108 atoms): 29 to 92 s each on one H100.", "r²SCAN relaxations in our DFT code, of a guest on the host's site, 4 runs (108 atoms): 139 to 184 s each on 8 vCPUs (AMD EPYC, Intel Xeon).", "r²SCAN relaxation of an element's crystal in our DFT code, 2 runs (1 atoms): 8 to 9 s each on 8 vCPUs (AMD EPYC).", "PBEsol relaxation of an element's crystal in our DFT code, 2 runs (1 atoms): 6 to 7 s each on 8 vCPUs (AMD EPYC).", "RPBE relaxation of an element's crystal in our DFT code, 2 runs (1 atoms): 6 to 7 s each on 8 vCPUs (AMD EPYC)."]}